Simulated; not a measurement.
{"formula": "InGaAs2", "space_group": "I-42d", "property": "point defect", "of": {"defect": "In on Ga's site"}, "method": {"name": "r²SCAN+rVV10 supercell at one k-point, searched from several starting structures in PBEsol, corrected for its size, and set against HSE06's band edges", "program": "VASP 6.6.1, with our DFT code for the band edges and the permittivity, and pydefect 0.10.1 for the correction", "known_error": "This sort of defect wasn't checked systematically, but donors' levels deeper than 0.1 eV were 0.4 eV from measured ones on average, and anion vacancies' 0.6 eV; formation energies were 0.5 eV off for Schottky and Frenkel pairs, nearly all in halides, and a like calculation of neutral oxygen vacancies was 0.8 eV off."}, "notes": ["Charges from +2 to −2 were calculated, in a supercell of 48 atoms whose images lie 11.0 Å apart. There, at one mean-value k-point, away from Γ, VASP relaxed twelve defect structures with PBEsol, and then, with r²SCAN+rVV10, the best at each charge that the defect held. A relaxation stops, often at its first step in the second functional, once it is predicted to gain under 4 meV more in the first or 8 meV in the second, and that gain is counted. One that runs out of steps may have up to 50 meV left. The size correction (after Kumagai and Oba) uses a static permittivity of 13.8 to 13.9 by axis, from our DFT code's perturbation theory with r²SCAN. That functional gives this crystal a direct gap of only 0.53 eV, so the permittivity is a rough one, from a coarse k-mesh that avoids the points of high symmetry.", "An electron that might trap itself beside it wasn't sought. Only the nearest neighbours are listed, so longer bonds may be left out."], "caution": "The crystal's structure or ground state is in some doubt; see the notes after the results.", "structure": {"cell": {"a": 5.875, "c": 11.654}, "sites": [["In", "4a", 0, 0, 0], ["Ga", "4b", 0, 0, 0.5], ["As", "8d", 0.2757, 0.25, 0.125]], "relaxed_in": "r²SCAN+rVV10", "starting_structure": "a calculated one from the Alexandria database"}, "values": {"host_band_gap_eV": 0.86, "stable_charges": [0], "transition_levels": [], "formation_energy_with_fermi_level_at_valence_band_top_eV": {"0": 0.08}, "formation_energy_with_fermi_level_in_mid_gap_eV": 0.08, "growth_for_these_energies": {"favours_the_defect": "most", "chemical_potentials_from_elements_at_0_K_eV": {"In": 0.0, "Ga": -0.16}, "in_equilibrium_with": ["the phases into which the crystal would decompose, in its place", "solid InAs from the Materials Project"]}}, "ground_state": {"method": "r²SCAN+rVV10", "program": "our DFT code", "energy_above_hull_meV_per_atom": 8, "magnetic_order": "none"}, "notes_on_the_results": {"notes": ["Aligned by the mean electrostatic potential, HSE06's valence-band top lies 0.15 eV below r²SCAN+rVV10's, and its conduction-band bottom 0.21 eV above r²SCAN+rVV10's, whose gap is 0.50 eV with the supercell's settings. Unless it is said below, a deep level stays put while those edges move, so its depth changes by that edge's shift.", "The defect is neutral at every Fermi level, with no level in the gap.", "At a charge of 0, it has 4 As at 2.60 Å, where Ga had 4 As at 2.45 Å.", "These energies put the crystal 8 meV per atom above its competing phases of other formulas, which is within the functional's error, so it is taken as level with them, which narrows the chemical potentials' range or fixes them.", "The remaining notes are on the crystal's structure and ground state.", "Only estimates put some other structures of this formula higher, so one may still be lower. They rest partly on a stored DFT result in our DFT code's r²SCAN, shifted by a fit to the scale of our DFT code's r²SCAN+rVV10, and partly on a structure that a learned potential relaxed, and DFT didn't.", "At its size, the gap in r²SCAN+rVV10 is typically 20 to 40% too narrow, by our tests, and can be under half the real one."]}, "run_times": {"this_property": ["Our DFT code, r²SCAN single point, 2 runs (8 atoms): 7 s (75 k-points) and 13 s (200 k-points) on 4 vCPUs (AMD EPYC).", "Our DFT code, r²SCAN single point with band energies, 3 runs (8 atoms): from 10 s (5×5×5 k-mesh, bands at 4 k-points) to 21 s (147 k-points, bands at 70 k-points) on 4 vCPUs (AMD EPYC), summing to 42 s.", "Our DFT code, HSE06 single point (8 atoms, 75 k-points): 31 s on 16 vCPUs (AMD EPYC).", "Our DFT code, r²SCAN DFPT permittivity and Born charges with their ground state (8 atoms, 75 k-points): 9.6 min on 4 vCPUs (AMD EPYC).", "Our DFT code, r²SCAN DFPT Γ-point phonons with their ground state (8 atoms, 75 k-points): 8.4 min on 16 vCPUs (AMD EPYC).", "pydefect, finite-size charge corrections, 11 runs: 2 to 3 s each on 4 vCPUs (AMD EPYC), summing to 27 s.", "Its runs, timed or not, include those on the perfect crystal, and any on an element, but not those behind its hull of competing phases."]}}